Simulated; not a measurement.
{"property": "adsorption energy", "adsorbate": "SiMe4", "adsorbate_name": "tetramethylsilane", "adsorbate_formula": "C4H12Si", "surface": "bare MgO(100)", "series": ["Adsorption of trimethylsilyl compounds, Me3SiX, on bare MgO(100), changing the group X", "Adsorption of the methylchlorosilanes on bare MgO(100), changing the number of Cl", "Adsorption of the methylsilanes on bare MgO(100), changing the number of methyl groups", "Adsorption of the compounds SiX4 on bare MgO(100), changing the ligands", "Adsorption of SiMe4 on bare oxides, changing the oxide"], "definition": "The energy of the slab with one adsorbate, less those of the relaxed clean slab and the free adsorbate, so that a negative one means binding. It has no zero-point, thermal or spin–orbit term.", "method": "Plane-wave PAW DFT, with a dipole correction and Gaussian smearing of 0.01 eV, extrapolated to none. r²SCAN+rVV10 relaxed the slabs at a cutoff of 570 eV with the Γ point. rev-vdW-DF2, RPBE-D3, HSE06-D3 and ωB97M-V are self-consistent single points on those structures, at 510 eV (570 for ωB97M-V). D3 is the dftd3 library's, with zero damping for RPBE and Becke–Johnson damping for HSE06. The free adsorbate is in a box, at Γ, relaxed from a conformer that the learned potential OrbMol chose. The DFT code's cutoffs are the middle of a smooth edge, and its single points have its search for lower electronic states. The slab's runs have no spin, and that with the adsorbate was tested for a magnetic state.", "slab": "The slab was cut from the bulk crystal, with 3 planes, of which the lowest is held. Its back is bare and relaxed. Its cell has 48 Mg and 48 O, and one adsorbate on one side, which is 0.71 per nm².", "search": "The learned potential PET-MAD with D3 and another learned potential proposed poses from 240 starts and 48 further moves. DFT took a few steps in 10 trials, and went on to relax 4. The search was for the whole molecule, and didn't look for its reactions, whose products may lie much lower. Starts were put in contact, so a barrier may lie between the gas and a structure here.", "known_errors": "Against 25 measured energies of small molecules on bare MgO, TiO₂ and ZnO, r²SCAN+rVV10 passed our check. It missed them by 0.12 eV on average (20% of their mean), always binding too strongly, and changes between like cases by 0.08 eV (23%). The other methods' errors in the energies were 9% in rev-vdW-DF2, 17% in RPBE-D3, 24% in HSE06-D3 and 19% in ωB97M-V. None of those adsorbates had Si, so this case counts as unchecked. In 76 adsorptions of molecules on silicon and, less often, its oxide and nitride, mostly weak ones, the mean differences from our values corrected to CCSD(T) were 8% (0.05 eV) for r²SCAN+rVV10, 10% for rev-vdW-DF2, 12% for ωB97M-V, 15% for RPBE-D3 and 17% for HSE06-D3. In 70 random cases, two searches that were at least as thorough as this one differed by over 0.05 eV in five (by up to 1.2 eV, or about 50%), and in a sixth only one of them found a minimum with the molecule whole. So a lower structure is missed in a few per cent or more. In 25 cases, 1.3 to 2 times the area moved the energy by 0.02 eV on average (1%), and 0.19 at most. In 27 cases on nine crystalline faces, a slab half as thick again moved it by 0.01 eV on average (1%) and 0.08 at most, but on rutile TiO₂(110) the thickness moved it by up to 0.3 eV (12%).", "adsorption_energy_eV": {"r²SCAN+rVV10": -0.42, "rev-vdW-DF2": -0.32, "RPBE-D3": -0.59, "HSE06-D3": -0.63, "ωB97M-V": -0.44}, "agreement": "The 5 functionals agree on the sign. They span 0.31 eV, or 74% of r²SCAN+rVV10's value.", "in_r²SCAN+rVV10": {"geometry": {"about": "A bond here is a distance within 0.4 Å of the sum of two covalent radii, or 0.3 Å with H.", "binding": "No atom of it is within bonding distance of the surface, and it has no ordinary hydrogen bond.", "pair_that_comes_nearest_to_a_bond_ang": {"adsorbate H to surface Mg": 2.6}, "height_of_its_lowest_C_over_the_outermost_Mg_and_O_ang": 3.03, "largest_move_in_the_slab_but_for_H_ang": {"O": 0.02}, "shortest_distance_to_its_periodic_images_ang": 8.39}, "parts_of_the_energy_eV": {"straining_the_slab": 0.01, "straining_the_adsorbate": 0.01, "joining_the_two_in_those_shapes": -0.44}, "rVV10's_term_within_the_whole_eV": -0.25, "bader_charges_e": {"net_on_the_adsorbate's_atoms": -0.05}, "dipole_of_the_free_adsorbate_debye": 0.0, "shift_of_the_vacuum_level_on_adsorption_eV": -0.11, "structure": {"about": "In Å, from the slab's nearest atom, with z along the outward normal.", "cell_ang": [[11.866, 0.0, 0.0], [0.0, 11.866, 0.0], [0.0, 0.0, 25.0]], "adsorbate": ["Si -1.53 1.43 4.09", "C -0.46 2.49 5.22", "H 0.19 3.14 4.64", "H 0.17 1.87 5.86", "H -1.08 3.12 5.87", "C -0.40 0.36 3.04", "H 0.22 -0.27 3.67", "H -0.99 -0.30 2.39", "H 0.26 0.97 2.42", "C -2.64 0.32 5.11", "H -2.06 -0.35 5.75", "H -3.26 -0.30 4.46", "H -3.30 0.90 5.75", "C -2.60 2.56 3.04", "H -1.99 3.23 2.42", "H -3.23 3.19 3.68", "H -3.26 1.98 2.40"], "nearest_atoms_of_the_slab": ["Mg 0.00 0.00 0.00", "Mg -2.96 2.96 0.00", "O -1.49 -1.49 0.03", "O -4.45 1.48 0.03", "O 1.49 1.49 0.03", "O -1.48 4.45 0.03", "O -1.48 1.48 0.00", "Mg -2.97 0.00 -0.03", "Mg 0.00 2.96 -0.03", "O 1.49 -1.48 0.02", "O -4.45 4.45 0.02", "Mg 0.00 -2.97 -0.02", "Mg -5.93 2.96 -0.02", "Mg 2.97 0.00 -0.02", "Mg -2.97 5.93 -0.02"]}}, "orbital_levels_from_the_vacuum_eV": {"about": "A thin slab's edges differ from a thick crystal's, and may be those of either face. An empty level within 1.2 eV of the vacuum is left out.", "r²SCAN+rVV10": {"clean_slab_over_the_whole_zone": {"highest_filled": -5.45, "lowest_empty": -1.36}, "free_adsorbate": {"highest_filled": -7.26}, "with_the_adsorbate_on_the_mesh": {"highest_filled": -5.34, "lowest_empty": -1.26, "shares_of_those_on_the_adsorbate": [0.0, 0.15]}}, "HSE06": {"clean_slab_over_the_whole_zone": {"highest_filled": -6.1, "lowest_empty": -1.22}, "free_adsorbate": {"highest_filled": -7.92}, "with_the_adsorbate_on_the_mesh": {"highest_filled": -6.02, "shares_of_those_on_the_adsorbate": [0.0]}}}, "runs_below": "They are those on the slab with its adsorbate, and any that ran out of memory. The references' had like inputs, and are left out with their warnings. The first steps were stopped after six on purpose, which the DFT code can call a failure.", "run_times": ["relaxations with a learned potential, and not DFT (113 atoms): 71 s on one shared H100.", "search for poses with the learned potential PET-MAD-S 1.6.0 and D3 (113 atoms): 1,196 s on 16 vCPUs (Intel Xeon).", "r²SCAN+rVV10 first steps from several poses in the DFT code, 3 runs (113 atoms): 383 to 694 s each on 8 vCPUs (Intel Xeon).", "r²SCAN+rVV10 relaxation, 4 runs (113 atoms): 30 to 64 s each on 8 vCPUs (AMD EPYC, Intel Xeon).", "r²SCAN+rVV10 single point, 2 runs (113 atoms): 80 to 547 s each on 8 vCPUs (AMD EPYC, Intel Xeon).", "rev-vdW-DF2 and RPBE single points (113 atoms): 80 s on 8 vCPUs (Intel Xeon).", "HSE06 single point (113 atoms): 351 s on 8 vCPUs (AMD EPYC).", "ωB97M-V single point (113 atoms): 2,322 s on 8 vCPUs (Intel Xeon)."]}